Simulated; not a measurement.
{"formula": "Ba2IrPdAl4", "space_group": "Amm2", "property": "relaxed structure and formation energy", "method": {"name": "r²SCAN", "program": "dft", "known_error": "On alloys and other crystals with few anions or none in our tests, it missed measured formation enthalpies by 0.05 eV per atom and volumes by 1.5% on average. Its competing phases and elements may have used any of our builds. Put on one zero, their energies agreed within 0.13 meV per atom in nine of ten, but about one magnetic run in fifty ended in another state."}, "notes": ["A learned potential took the relaxation's first steps, and DFT finished it. No distortion of lower symmetry was looked for, except any that an order of spins or orbitals brings, so the crystal may be unstable against one.", "The values with spin–orbit coupling rest on a further run, with no atom moved. All the others leave it out.", "The hull is built from a list of measured and predicted phases of these elements, in the same method. Most of those were relaxed by a learned potential and then loosely by DFT, which in a few left the potential's cell as it was.", "In our tests the cohesive energies of 22 transition metals missed by 0.4 eV per atom on average, and a compound carries its elements' errors in proportion.", "The states at the Fermi level are averaged over about 0.1 eV.", "A label such as Ba1 counts that element's sites, in the structure's order.", "The formation energy is relative to bcc Ba, fcc Ir, fcc Pd (ferromagnetic in r²SCAN, unlike the real metal; the moments lower that metal by about 10 meV per Pd atom) and fcc Al.", "Our list of phases has no other structure of this formula, so none was compared."], "structure": {"cell": {"a": 7.377, "b": 4.292, "c": 12.309}, "sites": [["Ba", "2a", 0, 0, 0], ["Ba", "2b", 0.5, 0, 0.0817], ["Ir", "2a", 0, 0, 0.2583], ["Pd", "2b", 0.5, 0, 0.8203], ["Al", "4c", 0.1815, 0, 0.7346], ["Al", "4c", 0.3088, 0, 0.3478]], "relaxed_in": "r²SCAN", "before_relaxation": {"source": "a calculated one from the Open Quantum Materials Database", "space_group": "Amm2", "cell": {"a": 7.419, "b": 4.291, "c": 12.303}, "sites": [["Ba", "2a", 0, 0, 0], ["Ba", "2b", 0.5, 0, 0.0873], ["Ir", "2a", 0, 0, 0.2619], ["Pd", "2b", 0.5, 0, 0.823], ["Al", "4c", 0.1829, 0, 0.7333], ["Al", "4c", 0.3074, 0, 0.3546]]}}, "values": {"formation_energy_eV_per_atom": -0.663, "energy_above_hull_meV_per_atom": 1, "cohesive_energy_eV_per_atom": 4.37, "band_gap_eV": 0.0, "states_at_fermi_level_per_eV_per_atom": 0.58, "unenhanced_sommerfeld_coefficient_mJ_per_K2_per_mol_of_atoms": 1.37, "density_g_per_cm3": 5.8, "volume_Å3_per_atom": 24.36, "magnetic_order": "none", "formation_energy_with_spin_orbit_eV_per_atom": -0.658, "band_gap_with_spin_orbit_eV": 0.0, "states_at_fermi_level_with_spin_orbit_per_eV_per_atom": 0.56, "dimensions_of_bonding": 3, "is_polar": true, "nearest_neighbours_Å": {"Ir–Al": 2.53, "Pd–Al": 2.58, "Ba–Ir": 3.18, "Ba–Pd": 3.22}, "neighbours": {"Ba1": "3 Ir (1 at 3.18 and 2 at 3.67 Å), 10 Al (2 at 3.53, 4 at 3.65 and 4 at 3.84 Å) and 2 Ba at 3.82 Å", "Ba2": "3 Pd (1 at 3.22 and 2 at 3.64 Å), 10 Al (2 at 3.57, 4 at 3.70 and 4 at 3.86 Å) and 2 Ba at 3.82 Å", "Ir": "6 Al (2 at 2.53 and 4 at 2.55 Å) and 3 Ba (1 at 3.18 and 2 at 3.67 Å)", "Pd": "6 Al (2 at 2.58 and 4 at 2.59 Å) and 3 Ba (1 at 3.22 and 2 at 3.64 Å)", "Al1": "2 Ir at 2.55 Å, 1 Pd at 2.58 Å, 3 Al (1 at 2.68 and 2 at 2.73 Å) and 5 Ba (1 at 3.53, 2 at 3.70 and 2 at 3.84 Å)", "Al2": "1 Ir at 2.53 Å, 2 Pd at 2.59 Å, 3 Al (2 at 2.73 and 1 at 2.82 Å) and 5 Ba (1 at 3.57, 2 at 3.65 and 2 at 3.86 Å)"}, "lowest_mixture_of_other_formulas": [{"formula": "BaIrAl2", "space_group": "Cmcm", "share_of_atoms": 0.5, "formation_energy_eV_per_atom": -0.686, "structure_is_by_analogy": true}, {"formula": "BaPdAl2", "space_group": "Cmcm", "share_of_atoms": 0.5, "formation_energy_eV_per_atom": -0.642, "structure_is_by_analogy": true}], "energy_above_that_mixture_meV_per_atom": 1}, "notes_on_the_results": {"notes": ["No moments survive from a start with parallel spins."]}, "run_times": {"relaxation_and_ground_state": ["The learned potential PET-MAD, first guess at the structure, which DFT may not use (8 atoms): 10 s on 4 vCPUs (AMD EPYC).", "r²SCAN single point, 4 runs (8 atoms): from 15 s (162 k-points, light settings) to 35 s (48 k-points, spin-polarised) on 4 vCPUs (AMD EPYC), summing to 1.8 min.", "r²SCAN relaxation, 2 runs (8 atoms): 11 s (225 k-points, 5 steps) and 17 s (480 k-points, 4 steps) on 16 vCPUs (AMD EPYC).", "r²SCAN single point with band energies (8 atoms, 240 k-points, bands at 208 k-points): 10 s on 16 vCPUs (AMD EPYC).", "r²SCAN single point with density of states (8 atoms, 96 k-points, 768-point k-mesh for the density of states): 29 s on 4 vCPUs (AMD EPYC).", "r²SCAN+SOC single point with density of states (8 atoms, 96 k-points, 768-point k-mesh for the density of states): 20 s on 16 vCPUs (AMD EPYC).", "Together these used 25 vCPU-minutes."]}}